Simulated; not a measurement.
{"formula": "MnSb2N4H8S4", "space_group": "C2/c", "property": "relaxed structure and formation energy", "method": {"name": "r²SCAN+rVV10", "program": "dft", "known_error": "On layered crystals in our tests, it missed measured formation enthalpies by 0.08 eV per atom and volumes by 1.9% on average. Its competing phases and elements may have used one too. Put on one zero, their energies agreed within 0.13 meV per atom in nine of ten, but about one magnetic run in fifty ended in another state."}, "notes": ["The values with spin–orbit coupling rest on a further run, with no atom moved and the spins started along c. All the others leave it out.", "The hull is built from a list of measured and predicted phases of these elements, in the same method. Most of those were relaxed by a learned potential and then loosely by DFT, which in a few left the potential's cell as it was.", "In our tests the cohesive energies of 22 transition metals missed by 0.4 eV per atom on average, and a compound carries its elements' errors in proportion.", "The formation energy leaves out zero-point energy, which matters with so much hydrogen, and in our tests those of compounds rich in N–H bonds lay 0.06 to 0.19 eV per atom below their measured enthalpies.", "A label such as N1 counts that element's sites, in the structure's order.", "Our list of phases has no other structure of this formula, so none was compared.", "Without a U, the gap in r²SCAN+rVV10 of a compound with moments on an open d shell can be several times too narrow.", "r²SCAN+rVV10 can choose the wrong magnetic order, or give one to a crystal that really has none."], "values": {"formation_energy_eV_per_atom": -0.304, "energy_above_hull_meV_per_atom": 109, "cohesive_energy_eV_per_atom": 3.42, "band_gap_eV": 1.03, "gap_is_direct": false, "least_direct_gap_eV": 1.08, "density_g_per_cm3": 3.28, "volume_Å3_per_atom": 13.09, "magnetic_order": "antiferromagnetic", "kind_of_order_is_decided_in_this_method": true, "net_moment_μB_per_formula_unit": 0.0, "formation_energy_with_spin_orbit_eV_per_atom": -0.302, "band_gap_with_spin_orbit_eV": 1.0, "dimensions_of_bonding": 2, "is_polar": false, "nearest_neighbours_Å": {"N–H": 1.02, "Mn–N": 2.25, "H–S": 2.4, "Sb–S": 2.42}, "neighbours": {"Mn": "4 N (2 at 2.25 and 2 at 2.27 Å) and 2 S at 2.63 Å [MnN₄S₂ octahedron, angles 87 to 93°]", "Sb": "4 S (3 at 2.42 to 2.53 and 1 at 3.29 Å) [SbS₃ trigonal pyramid; 1 more S at 3.64 Å]", "N1 and N2": "2 H at 1.02 to 1.03 Å (108° apart), 1 N at 1.44 Å and 1 Mn at 2.25 to 2.27 Å (N–N–Mn 118°)", "H1": "1 N at 1.02 Å, facing 1 S at 2.40 Å (N–H···S 141°)", "H2, H3 and H4": "1 N at 1.02 to 1.03 Å, facing 1 S at 2.52 to 2.73 Å (N–H···S 123 to 141°)", "S1": "1 H at 2.40 Å (bonded to another atom), 1 Sb at 2.42 Å and 1 Mn at 2.63 Å (Sb–S–Mn 111°)", "S2": "3 Sb (1 at 2.47, 1 at 2.53 and 1 at 3.29 Å, the nearest two 103° apart)"}, "shortest_distances_of_other_pairs_Å": {"Sb–N": 3.61, "Sb–Sb": 3.9}, "lowest_mixture_of_other_formulas": [{"formula": "NH4SbS2", "space_group": "C2/c", "share_of_atoms": 0.632, "formation_energy_eV_per_atom": -0.381, "structure_is_from": "our own calculations"}, {"formula": "NH3", "space_group": "P2_13", "share_of_atoms": 0.14, "formation_energy_eV_per_atom": -0.365, "structure_is_from": "the Materials Project"}, {"formula": "MnS", "space_group": "F-43m", "share_of_atoms": 0.105, "formation_energy_eV_per_atom": -1.103, "structure_is_from": "the Materials Project"}, {"formula": "N2", "space_group": "P4_2/mnm", "share_of_atoms": 0.097, "formation_energy_eV_per_atom": -0.047, "structure_is_from": "the Materials Project"}, {"formula": "Sb", "share_of_atoms": 0.026}], "energy_above_that_mixture_meV_per_atom": 109}, "measured": ["Measured at an unlisted temperature: a = 19.509 Å, b = 4.391 Å, c = 11.865 Å and β = 92.97° (Nie et al., Journal of Solid State Chemistry, 2014; COD 1562202). The relaxed volume is 2.0% smaller. In the measured cell, the relaxed fractional coordinates put every atom but H within 0.04 Å of its measured place, and every H within 0.24 Å. A measured place of H is often rough, above all where it was found with X-rays, which hardly see H and put it too near the atom that it is bonded to.", "Measured: volume 13.35 Å³/atom (293 K, diffraction)."], "structure": {"cell": {"a": 19.521, "b": 4.354, "c": 11.715, "beta": 92.6}, "sites": [["Mn", "4a", 0, 0, 0], ["Sb", "8f", 0.1973, 0.1344, 0.1397], ["N", "8f", 0.0352, 0.3629, 0.3789], ["N", "8f", 0.0682, 0.3669, 0.9269], ["H", "8f", -0.009, 0.4367, 0.3377], ["H", "8f", 0.0658, 0.2674, 0.3195], ["H", "8f", 0.0975, 0.2732, 0.8653], ["H", "8f", 0.1008, 0.4482, 0.9906], ["S", "8f", 0.0947, 0.1707, 0.6538], ["S", "8f", 0.2055, 0.2512, 0.3458]], "relaxed_in": "r²SCAN+rVV10", "before_relaxation": {"source": "a measured one from the Crystallography Open Database", "space_group": "C2/c", "cell": {"a": 19.509, "b": 4.391, "c": 11.865, "beta": 92.97}, "sites": [["Mn", "4a", 0, 0, 0], ["Sb", "8f", 0.1974, 0.1286, 0.1418], ["N", "8f", 0.0361, 0.3627, 0.3812], ["N", "8f", 0.0687, 0.3644, 0.9277], ["H", "8f", 0.002, 0.42, 0.345], ["H", "8f", 0.065, 0.287, 0.327], ["H", "8f", 0.095, 0.291, 0.875], ["H", "8f", 0.106, 0.448, 0.983], ["S", "8f", 0.0954, 0.1713, 0.6562], ["S", "8f", 0.2065, 0.2484, 0.3439]]}}, "notes_on_the_results": {"notes": ["DFT reaches this structure both by itself and after a learned potential has taken the relaxation's first steps. No distortion of lower symmetry was looked for, except any that an order of spins or orbitals brings, so the crystal may be unstable against one.", "Through its 4 N and 2 S, Mn shares corners with 2 Sb. Through its 4 S, Sb shares edges with 2 Sb, and corners with 1 Mn and 2 Sb (Sb–S–Sb 96°).", "The strongest bonds, judged by their lengths, form layers, and the shortest contact between those is H–H at 2.10 Å. Between atoms other than H it is N–N at 3.26 Å.", "The formation energy is relative to antiferromagnetic δ-Mn (lower in r²SCAN+rVV10 than its usual form), rhombohedral Sb, N₂ molecules, H₂ molecules and orthorhombic S₈.", "The MnS in the mixture lies 13 meV per atom below its usual form, which is in space group Fm-3m (COD 9008675).", "The relaxed crystal is itself among the listed phases, one from the Materials Project, and the Materials Project or the COD lists a sample in its space group.", "The band gap is indirect, from the zone-boundary point k = (0.5, 0.5, 0) to Γ. The least direct gap lies at the zone-boundary point k = (1, 0, 0). Here k is in the reciprocal axes of the conventional cell."]}, "run_times": {"relaxation_and_ground_state": ["The learned potential PET-OMat, first guess at the structure, which DFT may not use (38 atoms): 15 s on 4 vCPUs (Intel Xeon).", "r²SCAN+rVV10 single point, 13 runs (spin-polarised): from 11 s (38 atoms, 20 k-points) to 36 s (76 atoms, 20 k-points, light settings) on 16 vCPUs (AMD EPYC), summing to 4.7 min.", "r²SCAN+rVV10 relaxation, 5 runs (38 atoms, spin-polarised): from 11 s (20 k-points, 2 steps) to 75 s (40 k-points, 12 steps) on 16 vCPUs (AMD EPYC), summing to 3.1 min.", "r²SCAN+rVV10 single point with band energies, 3 runs (38 atoms, spin-polarised): from 13 s (15 k-points, bands at 14 k-points) to 64 s (80 k-points, bands at 106 k-points) on 16 vCPUs (AMD EPYC), summing to 2.1 min.", "r²SCAN+rVV10+SOC single point with band energies (38 atoms, 15 k-points, bands at 14 k-points): 2.5 min on 16 vCPUs (AMD EPYC).", "Together these used 3.3 vCPU-hours."]}}